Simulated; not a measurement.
{"formula": "In3BiTe", "space_group": "P2_1/m", "property": "orbital make-up of the electronic states", "method": {"name": "r²SCAN+rVV10, with Löwdin's projections of the states", "program": "our DFT code", "known_error": "In our tests on 61 crystals, our DFT code and VASP agreed within 0.05 eV on a centre and 1 point on a share nine times in ten, but another choice of orbitals often changes a share by 10 to 60% of itself, and typically moves a centre by 0.1 eV, or by 0.3 for an early metal's d and 0.7 for a metal's p."}, "notes": ["Our DFT code projects the states on free atoms' orbitals, made orthogonal by Löwdin's method, and our own script averages over energy, so counts and shares are approximate.", "A shell's centre is the mean energy of the middle 80% of its filled states, over all its element's atoms, and its marks are the means around their 10% and 90% points. Its count includes its share of the bonds, so a formally empty shell has one too.", "Energies are from the Fermi level, and states are counted down to −17 eV. A shell may have gaps between its marks, so its centre is a mean and needn't be a level. Weight in a distant band can pull a mark far out, and the centre too.", "Densities of states are of both spins, and are converged to about 5%, except beside narrow peaks and in dips. Those at the Fermi level are averaged over about 0.1 eV, so beside a steep edge they take in its tail.", "The rest of the states lies in shells that aren't named, such as most elements' outer s, or in no orbital, as between the atoms.", "These states are calculated without spin–orbit coupling, which would split Bi 6p, In 5p and Te 5p."], "caution": "The crystal's structure or ground state is in some doubt; see the notes after the results.", "values": {"filled_shells": {"In 5s": {"electrons_per_atom": 1.5, "centre_eV": -4.46, "lower_mark_eV": -7.5, "upper_mark_eV": -0.9}, "In 5p": {"electrons_per_atom": 1.5, "centre_eV": null, "lower_mark_eV": null, "upper_mark_eV": -1.0}, "Bi 6s": {"electrons_per_atom": 1.7, "centre_eV": -10.69, "lower_mark_eV": -11.8, "upper_mark_eV": -5.5}, "Bi 6p": {"electrons_per_atom": 3.2, "centre_eV": -2.51, "lower_mark_eV": -6.1, "upper_mark_eV": -0.7}, "Te 5s": {"electrons_per_atom": 1.7, "centre_eV": -11.31, "lower_mark_eV": -12.0, "upper_mark_eV": -7.3}, "Te 5p": {"electrons_per_atom": 4.3, "centre_eV": -2.85, "lower_mark_eV": -5.8, "upper_mark_eV": -0.9}}, "states_at_the_fermi_level_per_eV_per_atom": 0.024, "mean_states_per_eV_per_atom_in_ranges_from_the_fermi_level": {"−1.5 to 0 eV": 0.51, "−0.3 to 0 eV": 0.098, "0 to 0.3 eV": 0.069, "0 to 1.5 eV": 0.36}, "shares_at_the_fermi_level_percent": {"Bi 6p": 31, "In 5s": 30, "In 5p": 20, "Te 5p": 14, "Bi 6s": 3, "Te 5s": 1, "the rest": 3}, "states_at_the_fermi_level_per_eV_per_atom_of_its_element": {"In 5s": 0.012, "In 5p": 0.008, "Bi 6s": 0.003, "Bi 6p": 0.037, "Te 5s": 0.001, "Te 5p": 0.017}}, "structure": {"cell": {"a": 7.322, "b": 4.682, "c": 9.878, "beta": 109.85}, "sites": [["In", "2e", 0.0026, 0.25, 0.3947], ["In", "2e", 0.6281, 0.25, 0.6151], ["In", "2e", 0.7003, 0.25, 0.9808], ["Bi", "2e", 0.5499, 0.25, 0.29], ["Te", "2e", 0.0253, 0.25, 0.8273]], "relaxed_in": "r²SCAN+rVV10", "starting_structure": "a calculated one from the Alexandria database"}, "ground_state": {"method": "r²SCAN+rVV10", "program": "our DFT code", "energy_above_hull_meV_per_atom": 81, "magnetic_order": "none"}, "notes_on_the_results": {"notes": ["Part of In 5p lies far down, among the s bands, which pull its lower mark down to −11.3 eV, and can pull its centre too, which comes out at −3.97 eV, so neither is given as a value.", "Within 1.5 eV of the Fermi level the density of states, per eV and atom and averaged over about 0.1 eV, is highest (0.74) at −1.15 eV. Within 1.5 eV of the Fermi level it is lowest (0.021) at +0.05 eV.", "The remaining notes are on the crystal's structure and ground state.", "The ground state's bands, in r²SCAN+rVV10, touch or overlap only slightly, and that functional can close a real gap."]}, "run_times": {"this_property": ["Our DFT code, r²SCAN+rVV10 single point with density of states (10 atoms, 120 k-points, 980-point k-mesh for the density of states): 43 s on 16 vCPUs (AMD EPYC)."]}}